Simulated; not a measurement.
{"formula": "Y3PdCu2", "space_group": "Cmmm", "property": "optical response and colour of a metal", "method": {"name": "r²SCAN", "program": "dft", "known_error": "In our tests on 21 metals, its reflectance near 633 nm missed the measured one by 4 percentage points in the median, but by 19 to 28 in copper, TiN and AuAl₂, and in an earlier test by 38 in VN."}, "notes": ["The spectrum is that of independent particles, without local fields or spin–orbit coupling. The free electrons' damping isn't calculated, but taken as 0.1 eV. The transitions between bands are smeared by 0.1 eV, and their lifetimes, which would smooth peaks and dips, are left out.", "A reflectance is a flat surface's at normal incidence, and the colour is that of its mirror reflection in daylight. They and ε are means over polarisations. The film is free-standing and has that mean ε, and the sunlight is AM1.5G. The sphere is far smaller than the wavelength, and a value for a range is a mean over photon energy. The dip is the lowest clear local minimum from 390 to 750 nm, and its place is only rough.", "r²SCAN puts the filled d bands of Cu too high, so any transitions from them begin too low, in a true metal by some tenths of an eV.", "The lowest plasmon is taken as the first energy at which ε₁ rises through zero with an ε₂ under 2, or under 5 if that zero is sharp. The strongest peak of energy loss can lie far higher. Over 8 eV ε₁ often grazes zero, so the plasmon can be many eV wide, and another zero could have counted. Its energy hasn't been tested against measurement."], "values": {"unscreened_plasma_energy_of_free_electrons_eV": 4.89, "least_unscreened_plasma_energy_over_polarisations_eV": 4.4, "polarisation_of_plasmon_and_onset": "along c", "lowest_plasmon_eV": 11.67, "interband_onset_eV": null, "reflectance_percent": {"450 nm": 31, "550 nm": 44, "633 nm": 50, "650 nm": 52}, "permittivity_at_633_nm": {"ε1": -3.5, "ε2": 7.3}, "dip_in_reflectance": {"wavelength_nm": 410, "reflectance_percent": 28}, "interband_ε2": {"0.5 eV": 61, "0.75 eV": 36, "1 eV": 23, "1.25 eV": 12, "1.5 eV": 8.3, "2 eV": 7.1, "3 eV": 5.9, "5 eV": 9.9}, "plasmonic_quality_−ε1/ε2_at_633_nm": 0.47, "colour_CIELAB": {"L*": 72, "a*": 1, "b*": 15, "C*": 15}, "sunlight_absorbed_by_an_opaque_piece_percent": 39, "daylight_through_a_10_nm_film_percent": 50, "width_of_hyperbolic_range_eV": 0.0, "absorption_of_a_small_sphere_in_water_um2_per_um3": {"400 to 700 nm": 31, "700 to 1350 nm": 7.2}, "mean_interband_ε2_from_800_to_2500_nm": 24}, "structure": {"cell": {"a": 4.916, "b": 14.764, "c": 3.473}, "sites": [["Y", "2a", 0, 0, 0], ["Y", "4i", 0, 0.3322, 0], ["Pd", "2c", 0.5, 0, 0.5], ["Cu", "4j", 0, 0.1665, 0.5]], "relaxed_in": "r²SCAN", "starting_structure": "a calculated one from the Alexandria database"}, "ground_state": {"method": "r²SCAN", "program": "dft", "energy_above_hull_meV_per_atom": 34, "magnetic_order": "none"}, "notes_on_the_results": {"notes": ["The free electrons' plasma energy is 4.89 eV (5.0 along a, 4.4 along b and 5.3 along c). The plasmon is given for light polarised along c, where the crystal conducts best. That polarisation's ε₁ first rises through zero at 2.63 eV, but with an ε₂ of 5.9 that is too damped to count as a plasmon. The lowest zero that is sharp, or has little loss, is the plasmon at 11.67 eV.", "Up to 8 eV, the mean ε₂ of the transitions between bands has a local peak of 11 at 4.8 eV. For light polarised along c, the ε₂ of the transitions between bands is already over 1 at 0.3 eV, the lowest energy that is looked at, so no onset is given. A clear window, in which it stays under 1 just above the plasmon, is looked for only where the plasmon lies under 5 eV.", "At 633 nm, depending on the polarisation, it reflects 48% along a, 49% along b and 52% along c, a contrast of 4 points.", "Between 0.5 and 5 eV, a small sphere of it in water absorbs with its most prominent peak at 2.46 eV, where its cross-section for each volume is 35 μm² per μm³ and ε is −0.93 + 6.2i. By 5 eV that cross-section has risen further, to 52. The sphere's plasmon needs ε₁ near −3.5 and a small ε₂."]}, "run_times": {"this_property": ["r²SCAN single point with independent-particle optics (6 atoms, 486 k-points, 104 bands, k·p interpolation between the k-points): 93 s on 4 vCPUs (Intel Xeon)."]}}